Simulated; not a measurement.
{"formula": "Li2SnTeO6", "space_group": "Pnn2", "property": "surface energy and band edges", "of": {"face": "(1 0 0)", "termination": "O, with 2 O at 0.13 Å beneath it as cut"}, "method": {"name": "r²SCAN on a slab, with HSE06 for the band edges that are marked so", "program": "dft", "known_error": "In our tests on ten faces, ionisation energies were on average 0.4 eV off in HSE06 and 0.8 in r²SCAN, and up to 1.1 and 1.7 too low (MgO), and seven faces' affinities 0.3 and 0.4 eV off on average, and up to 0.9 and 1.2; the surface energy is untested."}, "notes": ["The band edges are the crystal's own, and leave out the face's states in the gap.", "The cut parts a slightly buckled plane of atoms, and a face that ends in the whole plane can have very different values.", "The cut breaks 13.5 Li–O (1.94 to 2.25 Å) and 4.5 Sn–O (2.05 Å) bonds per nm², for the two new faces together.", "The slab is bare and stoichiometric. A learned potential (PET-OMat) chose its cut and starting positions, from which r²SCAN relaxed it, with its middle held. A reconstruction may have been missed.", "The values leave out spin–orbit coupling.", "The remaining notes are on the crystal's structure and ground state.", "The gap in r²SCAN is typically 20 to 30% too narrow, by our tests."], "caution": "Some of these results are doubtful; see the notes after them.", "structure": {"cell": {"a": 4.915, "b": 5.208, "c": 8.541}, "sites": [["Li", "2a", 0, 0, 0], ["Li", "2b", 0, 0.5, 0.3814], ["Sn", "2a", 0, 0, 0.5929], ["Te", "2b", 0, 0.5, 0.7837], ["O", "4c", 0.208, 0.1886, 0.7765], ["O", "4c", 0.2069, 0.6615, 0.6152], ["O", "4c", 0.266, 0.1601, 0.4362]], "relaxed_in": "r²SCAN", "starting_structure": "a measured one from the Crystallography Open Database", "slab": {"atoms": 100, "thickness_A": 24.6, "surface_cell": {"a": 5.21, "b": 8.54, "gamma": 90.0}}}, "values": {"surface_energy_J_per_m2": 1.09, "ionisation_energy_eV": 8.24, "electron_affinity_eV": 5.16, "ionisation_energy_hse06_eV": 9.13, "electron_affinity_hse06_eV": 4.92, "gap_at_face_eV": 2.43, "filled_surface_states_above_valence_top_eV": 0.65, "tensile_surface_stress_averaged_over_directions_N_per_m": -0.7, "outer_atoms_move_out_from_slab_middle_A": {"O": -0.15}}, "ground_state": {"method": "r²SCAN", "program": "dft", "energy_above_hull_meV_per_atom": 0, "magnetic_order": "none"}, "notes_on_the_results": {"notes": ["Those differ slightly, which adds to the error of any difference between the runs, and can by itself fail a check.", "The remaining notes are on the crystal's structure and ground state.", "The crystal's relaxation moved far from the starting structure."]}, "run_times": {"this_property": ["The learned potential PET-OMat, first guess at the structure, which DFT may not use (20 atoms): 12 s on 4 vCPUs (Intel Xeon).", "The learned potential PET-OMat, screening and relaxations of candidate slabs, 4 runs (at most 128 atoms): from 2.6 min (1 face) to 13 min (12 faces) on 16 vCPUs (AMD EPYC), summing to 23 min.", "r²SCAN single point, 2 runs (100 atoms, cell with vacuum): 3.0 min (12 k-points) and 14 min (66 k-points) on 16 vCPUs (AMD EPYC).", "r²SCAN single point, 12 runs: from 20 s (20 atoms, 72 k-points) to 7.3 min (40 atoms, 576 k-points) on 4 vCPUs (Intel Xeon), summing to 19 min.", "r²SCAN single point, 2 runs (cell with vacuum): 5 s (120 atoms, 12 k-points) and 6 s (200 atoms, 6 k-points) on one H100 GPU.", "r²SCAN single point, 4 runs (cell with vacuum): from 11 s (60 atoms, 6 k-points) to 9.0 min (200 atoms, 36 k-points) on 16 vCPUs (AMD EPYC), summing to 16 min.", "r²SCAN relaxation in a fixed cell, 3 runs (8 k-points, cell with vacuum): from 43 s (60 atoms, 7 steps) to 3.4 min (60 atoms, 8 steps) on 4 vCPUs, summing to 5.3 min.", "r²SCAN relaxation in a fixed cell (100 atoms, 8 k-points, cell with vacuum, 5 steps): 6 s on one H100 GPU.", "r²SCAN single point with band energies, 2 runs (bands at 29 k-points, cell with vacuum): 49 s (60 atoms, 15 k-points) and 3.1 min (100 atoms, 12 k-points) on 16 vCPUs.", "r²SCAN single point with band energies, 2 runs (20 atoms, bands at 1 k-point): 10 s (32 k-points) and 15 s (24 k-points) on 4 vCPUs (Intel Xeon).", "HSE06 single point with band energies (20 atoms, 24 k-points, bands at 1 k-point): 14 s on 16 vCPUs (AMD EPYC).", "HSE06 single point, 2 runs (6 k-points, cell with vacuum): 50 s (40 atoms) and 78 s (60 atoms) on 16 vCPUs (AMD EPYC).", "Together these used 18 vCPU-hours and 18 s of an H100.", "These runs were for 5 cuts of its faces together."]}}